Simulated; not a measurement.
{"formula": "BaAgNbSe4", "space_group": "P2_1/m", "property": "band gap under pressure", "method": {"name": "r²SCAN+rVV10, from cells of slightly less and more volume with the shape and atoms relaxed, at 0 K", "program": "dft", "known_error": "In our tests of r²SCAN on nine mostly stiff crystals without moments, the gap's dE/d ln V was on average 1.0 eV from the measured one and its dE/dP 7 meV per GPa, though a soft crystal's error per GPa can be many times that."}, "notes": ["The remaining notes are on the crystal's structure and ground state.", "r²SCAN+rVV10 puts Cu's and Ag's filled d levels too high, so such a compound's gap is typically 0.6 to 1.1 eV too narrow, and can close."], "caution": "Some of these results are doubtful; see the notes after them.", "structure": {"cell": {"a": 6.259, "b": 7.461, "c": 8.871, "beta": 104.79}, "sites": [["Ag", "2e", 0.1966, 0.25, 0.3533], ["Ba", "2e", 0.262, 0.25, 0.9206], ["Nb", "2e", 0.6958, 0.25, 0.3109], ["Se", "2e", 0.8526, 0.25, 0.0857], ["Se", "2e", 0.9611, 0.25, 0.5576], ["Se", "4f", 0.4562, -0.0065, 0.2737]], "relaxed_in": "r²SCAN+rVV10", "starting_structure": "a calculated one from the Alexandria database"}, "values": {"gap_slope_with_pressure_meV_per_GPa": -78.5, "gap_slope_with_log_volume_eV": 2.04, "least_direct_gap_slope_with_log_volume_eV": 1.71, "hydrostatic_bulk_modulus_GPa": 26.0}, "ground_state": {"method": "r²SCAN+rVV10", "program": "dft", "energy_above_hull_meV_per_atom": 70, "band_gap_eV": 1.58, "magnetic_order": "none"}, "notes_on_the_results": {"notes": ["With 2% less and more volume (steps of 0.02 in ln V), and the shape and atoms relaxed, the pressure changes by +0.56 and −0.48 GPa, which is a bulk modulus of 26.0 GPa. Each 1% of volume changes a by 0.17%, b by 0.70% and c by 0.07%, and the angles too.", "The r²SCAN+rVV10 gap changes by −42 meV when squeezed and by +39 meV when stretched, so dE/d ln V is 2.04 eV and dE/dP is −78.5 meV per GPa.", "The least direct gap changes by −35 meV when squeezed and by +33 meV when stretched, so its dE/d ln V is 1.71 eV and its dE/dP is −65.9 meV per GPa.", "Its elastic constants didn't settle whether the structure is mechanically stable, and these results are for it with its symmetry kept."]}, "run_times": {"this_property": ["r²SCAN+rVV10 relaxation in a fixed cell, 9 runs (14 atoms, 90 k-points): from 9 s (1 step) to 62 s (5 steps) on 16 vCPUs, summing to 4.9 min.", "r²SCAN+rVV10 single point with band energies, 3 runs (14 atoms, 24 k-points, bands at 41 k-points): 8 to 16 s each on 16 vCPUs (Intel Xeon), summing to 39 s.", "Together these used 88 vCPU-minutes."]}}